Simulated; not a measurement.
{"formula": "Ni8RhTe8", "space_group": "Fm-3m", "property": "electric field gradients and quadrupole couplings", "method": {"name": "r²SCAN", "program": "our DFT code", "known_error": "In our tests on 74 crystals, 83 quadrupole couplings of various elements lay typically 10% from the measured ones, and within 25% four times in five, though small ones can be far off."}, "notes": ["The gradients are for atoms at rest. Vzz is the tensor's principal value of largest size. A coupling is the size of eQVzz/h, for the isotope's tabulated quadrupole moment Q (Stone, IAEA, INDC(NDS)-0833, 2021). A site's number counts its element's sites in the structure's order.", "Spin–orbit coupling is left out, which can move the gradients at and beside Te. In our tests it moved some heavy elements' by next to nothing, and Bi's in Bi₂Se₃ by over half.", "The gradient at Ni is less sure than the known error says. In our repeats of gradients over 0.3 × 10²¹ V/m² that passed our other checks, our DFT code's and VASP's sizes differed by over a quarter at 17 of 48 sites of Ni and 12 of 44 of Ir, against 4% of all others."], "values": {"sites": {"Ni": {"Vzz_1e21_V_per_m2": -4.44, "asymmetry": 0.0, "Vzz_axis": "along ⟨111⟩ (towards a neighbouring Te)", "isotope": "61Ni", "quadrupole_coupling_size_MHz": 17.4, "highest_NQR_line_MHz": 8.7}, "Rh": {"Vzz_1e21_V_per_m2": 0.0}, "Te1": {"Vzz_1e21_V_per_m2": 0.0}, "Te2": {"Vzz_1e21_V_per_m2": 1.19, "asymmetry": 0.0}}}, "structure": {"cell": {"a": 11.177}, "sites": [["Ni", "32f", 0.379, 0.379, 0.379], ["Rh", "4a", 0, 0, 0], ["Te", "8c", 0.25, 0.25, 0.25], ["Te", "24e", 0.2394, 0, 0]], "relaxed_in": "r²SCAN", "starting_structure": "a guess, made by putting other elements into another crystal's structure, and relaxing or resizing it with learned potentials"}, "ground_state": {"method": "r²SCAN", "program": "our DFT code", "energy_above_hull_meV_per_atom": 6, "magnetic_order": "none"}, "notes_on_the_results": {"notes": ["Among the atoms of Ni, Vzz lies along 4 different directions.", "By Löwdin's projections, Ni's d orbitals hold 8.94 electrons, and dxy + dx²−y² − (dxz + dyz)/2 − dz² is −0.12, with z along the axis of Vzz. These counts move charge from anions to cations, so they compare only between sites with like neighbours, and to about 0.03 electron. A positive imbalance makes Vzz more positive, but uneven p orbitals, which aren't counted, often outweigh it.", "At Te2, a coarser mesh of k-points may change the gradient by up to a quarter, or by 0.04 × 10²¹ V/m² where it is small."]}, "run_times": {"this_property": ["Our DFT code, r²SCAN single point with electric field gradients (17 atoms, 8×8×8 k-mesh): 12 s on 16 vCPUs (Intel Xeon).", "Our DFT code, r²SCAN single point with electric field gradients (17 atoms, 7×7×7 k-mesh): 30 s on 4 vCPUs (Intel Xeon).", "Our DFT code, r²SCAN single point (17 atoms, 7×7×7 k-mesh): 70 s on 4 vCPUs (Intel Xeon).", "Together these used 9.9 vCPU-minutes."]}}